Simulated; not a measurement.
{"title": "the dangling bond of (*Si)₂(*SiF)Si• taking F from FNO, on Si(100)-(2×1), with one F on each dimer atom", "sort": "a dangling bond's halogenation", "process": "chemical etching, by neutral molecules or atoms in a vacuum, with no ions, light or solvent", "equation": "(*Si)₂(*SiF)Si• + FNO(g) → (*Si)₂(*SiF)SiF + NO(g)", "notation": "A star marks an atom that is bound to the rest of the solid, a dot a dangling bond, and (g) one molecule or atom in the gas.", "surface": "Si(100)-(2×1), with one F on each dimer atom. On the reacting Si atom, F was taken off, which leaves a dangling bond.", "molecules": ["FNO, nitrosyl fluoride"], "series": [{"series": "A dangling bond takes a halogen from a molecule (the surface: Si(100)-(2×1), with one F on each dimer atom; the site: 1; the atom's end groups: none; the atom's bonds to the solid: 3)", "what_changes": "the etchant", "here": "FNO"}, {"series": "A dangling bond takes a halogen from a molecule (the etchant: FNO; the atom's end groups: none; the atom's bonds to the solid: 3)", "what_changes": "the surface and its site", "here": "Si(100)-(2×1), with one F on each dimer atom; site 1; (*Si)₂(*SiF)Si"}], "method": {"slab": "The slab was cut from the bulk crystal, with 7 atomic layers and an H-capped back. The lowest 2 layers and their H are held. For this record DFT relaxed all but the 32 held atoms of the slab's 79 (Si₅₆H₁₆F₇), in a periodic cell of 10.87 by 10.87 Å at 90° (1.18 nm²) that is 27.5 Å high. The cell's sides and the held atoms' places were set beforehand, with our DFT code, another plane-wave PAW code.", "dft": "Plane-wave PAW DFT in VASP 6.6.1, with a cutoff of 500 eV, a 2×2 mesh of k-points shifted from Γ by 0.5 and 0.5 of a step, Gaussian smearing of 0.01 eV and a dipole correction. Each gas is one molecule in a box, at the same cutoff. The PAW datasets are VASP's F_GW_new, H_GW, N_GW_new, O_GW_new and Si, whose projectors are applied in real space on slabs. Structures were converged on r²SCAN+rVV10's own forces, to 0.03 eV/Å unless a doubt says otherwise, by our optimiser, in which a learned potential only chooses the next point. Each energy is then a single point from a fresh start, with its total moment held at a whole number. Where a closed shell on a slab had orbitals that polarise easily, or a narrow gap, a start with opposed moments was tried too, and a triplet if that won, if the gap was narrow or, in r²SCAN+rVV10, if one atom had filled and empty levels close together. A molecule with a small gap was tried at other total moments. Other methods began from r²SCAN+rVV10's moments, and on a slab kept an open shell's total. The lowest state is given, and that search can miss a lower one. The values in HSE06-D3(BJ), rev-vdW-DF2 and RPBE are such single points on r²SCAN+rVV10's structures, and not those methods' own minima or saddles. RPBE has no dispersion term, so can put a state that dispersion binds, as it does a large adsorbed molecule, far too high. Short launches in RPBE start each run, seed its spins, and print the charges of r²SCAN+rVV10's orbitals, which they then hold still. Their energies and forces, of which VASP can warn, aren't used. HSE06's exact exchange is on VASP's coarser grid (PRECFOCK = Fast), which by an estimate puts about 1% of such cases off by 0.02 to 0.05 eV, or over 10% of a small value.", "search": "Paths were searched with the potential PET-MAD (PET-MAD-S 1.6, learned from r²SCAN without spin), with D3(BJ) added. From 1 choice of reacting atoms it relaxed 80 poses with the bonds half made, tried to climb from 16 of them to saddles, and drove the bonds from 10 other starts, and found 10 paths, repeats included. One of the lowest paths was then tried in DFT. A lower path, or another reaction altogether, may exist. Any barrier between the gas and the path's start wasn't searched for in DFT. Beside those counts, a second search from 40 new starts, with another learned potential, offered DFT no further path. The lowest product was also sought by a second search, from new starts.", "clusters": "A value “on a cluster” is the slab's in HSE06-D3(BJ), plus the named method's less HSE06-D3(BJ)'s on H15FNOSi9, which is cut from each structure around the reacting atoms, with H on its 15 cut bonds. A gas is its own cluster. Those runs are PySCF's, all-electron and scalar-relativistic (X2C), with density fitting and no counterpoise correction. The functionals are in x2c-TZVPPall with added diffuse functions, and the VV10 and rVV10 terms are evaluated on densities that were converged without them. Whatever the cluster leaves out, such as most of a molecule's binding by dispersion, stays the hybrid's. As a test of the cut, the change from r²SCAN+rVV10 to HSE06-D3(BJ) in the reaction energy differs by 0.06 eV between cluster and slab, or 2% of that value. In six steps of deposition, ωB97M-V's values on a cluster lay a mean 0.07 eV (6%) from its values on the whole slab in our DFT code, mostly binding more, and 0.19 eV (25%) for one adsorption.", "zero_point_terms": "They are harmonic, from the vibrations of 7 atoms at and around the reacting bonds, with all the others held. DFT's are from central differences of 0.03 Å, which soften the turning of an X–H, so that a free H₂'s or HF's reads up to about 200i cm⁻¹. "}, "known_errors": ["For five abstractions of H from silanes and germane by H or Br atoms in the gas, whose measured activation energies are 0.03 to 0.22 eV, r²SCAN+rVV10 and HSE06-D3(BJ) gave no barrier, and CCSD(T) on r²SCAN+rVV10's paths was 67% too low, so all missed our mark. These checks, and any counts of repeated searches, are from calculations in our DFT code, another code. The quickest 26 of 28 steps that were searched afresh in both codes had the same sort of outcome, though in one a search found only a part of the path. Their r²SCAN+rVV10 barriers and other energies differed by a mean 0.018 eV (under 2%), and by at most 0.05 eV but for two reaction energies (0.13 and 0.28 eV), whose searches probably found different products. The other 2 weren't compared.", "In a random 44 steps with a whole barrier, a harder search from another seed moved that by a mean 0.04 eV (3%), and lowered no highest saddle by over 0.05 eV, but in two it found only a barrier 0.3 or 0.5 eV (5 or 48%) higher. Of eight with a partial or stray path, it lowered one by 1.05 eV (75% of those barriers' mean). Of 11 with no barrier, it gave a saddle in one. ", "Energies are electronic ones, extrapolated to no smearing, with no zero-point, thermal or entropy terms and no spin–orbit coupling. They hold for this slab and coverage, and the slab's size wasn't varied for this case."], "doubts": ["Semilocal DFT spreads an unpaired electron too widely, which usually lowers a radical's barriers, and can remove them.", "Some of these results are doubtful; see the notes after them."], "reacting_bonds": {"mechanism_searched": "The reacting Si atom takes F from the molecule, whose rest leaves as a radical.", "site_and_mechanism": "directly", "bonds_to_form": ["Si49–F80"], "bonds_to_break": ["F80–N81"]}, "outcome": "No barrier was found along this path. DFT followed it downhill to the reacted state. It starts 0.18 eV below the reactants apart, with the gas's nearest atom 3.2 Å from one of the surface's. The step's largest rise is from the path's end to the products apart.", "values": [{"quantity": "barrier from the path's start to its end", "definition": "No saddle was found, in r²SCAN+rVV10. The other methods didn't test that.", "eV": {"r²SCAN+rVV10": 0.0}}, {"quantity": "largest rise, with further reactions", "definition": "Each method's own largest rise from one state to a later one, between the reactants and the products, among the states that it calculated. In r²SCAN+rVV10 it's from the path's end to the products apart. It isn't that of the equation as written, since other bonds have changed too (in the path's end, Si41–N81 and Si49–N81 formed, and Si41–Si49 parted).", "eV": {"r²SCAN+rVV10": 1.13, "HSE06-D3(BJ)": 0.91, "rev-vdW-DF2": 1.07, "RPBE": 0.3, "ωB97M-V on a cluster": 0.94}, "agreement": "The slab's 3 methods with dispersion span 0.22 eV, or 19% of r²SCAN+rVV10's value.", "zero_point_term_to_add_eV": {"r²SCAN+rVV10": -0.07}}, {"quantity": "reaction energy", "definition": "The energy of the products apart less that of the reactants apart. It's negative where the step releases energy. The surface after was relaxed from this path's end, and may not be in its lowest form.", "eV": {"r²SCAN+rVV10": -2.79, "HSE06-D3(BJ)": -2.88, "rev-vdW-DF2": -2.49, "RPBE": -2.42, "ωB97M-V on a cluster": -3.15}, "agreement": "The slab's 3 methods with dispersion agree on the sign, and span 0.39 eV, or 14% of r²SCAN+rVV10's value. RPBE, without dispersion, has the same sign as r²SCAN+rVV10.", "zero_point_term_to_add_eV": {"r²SCAN+rVV10": 0.0}}, {"quantity": "reaction energy before anything leaves, with further reactions", "definition": "The energy of the path's end less that of the reactants apart. It isn't that of the equation as written, since other bonds have changed too (in the path's end, Si41–N81 and Si49–N81 formed, and Si41–Si49 parted).", "eV": {"r²SCAN+rVV10": -3.92, "HSE06-D3(BJ)": -3.8, "rev-vdW-DF2": -3.55, "RPBE": -2.72, "ωB97M-V on a cluster": -4.09}, "agreement": "The slab's 3 methods with dispersion agree on the sign, and span 0.37 eV, or 9% of r²SCAN+rVV10's value. RPBE, without dispersion, has the same sign as r²SCAN+rVV10.", "zero_point_term_to_add_eV": {"r²SCAN+rVV10": 0.07}}, {"quantity": "desorption energy of what leaves, with further reactions", "definition": "The energy of the products apart less that of the path's end. It includes the surface's relaxation afterwards, and no barrier to it was searched for. It isn't that of the equation as written, since other bonds have changed too (in the path's end, Si41–N81 and Si49–N81 formed, and Si41–Si49 parted).", "eV": {"r²SCAN+rVV10": 1.13, "HSE06-D3(BJ)": 0.91, "rev-vdW-DF2": 1.07, "RPBE": 0.3, "ωB97M-V on a cluster": 0.94}, "agreement": "The slab's 3 methods with dispersion agree on the sign, and span 0.22 eV, or 19% of r²SCAN+rVV10's value. RPBE, without dispersion, has the same sign as r²SCAN+rVV10.", "zero_point_term_to_add_eV": {"r²SCAN+rVV10": -0.07}}], "notes": ["A separate search over sites and conformers found no product of this equation alone that lies more than 0.05 eV below this path's."], "states": {"about": "All of these are r²SCAN+rVV10's, unless a key names another method. An atom's number is its place in the cell, and a bonded neighbour is any atom within about 1.3 times the sum of the covalent radii, which at a saddle can be a mere contact. Energies count from the surface before the step, with any arriving gas far away. Stiff vibrations are the harmonic ones above 1300 cm⁻¹, of the atoms around the reacting bonds alone. An atom's moment is that within its Voronoi cell. A slab's gap and edges are those of the whole thin slab at its k-points, surface states and underside included, so they aren't the material's own. Those points omit Γ, so they can overstate even the slab's gap, and serve only to compare states. Where a molecule has no bound empty level, its LUMO is a state of its box. The dipole is the whole cell's, and is positive where its positive end is on top. Bader's charges are left out where their basins were doubtful, and on a slab with covalent bonds between like atoms, where their signs can mislead. Hirshfeld's are on another scale, and are usually several times smaller. ", "in_order": [{"state": "the surface before the step", "is": "a minimum", "bonded_neighbours_Å": {"Si49": "Si41 2.34, Si48 2.34, Si52 2.40"}, "hirshfeld_charges_e": {"Si49": 0.04}, "moments_muB": {"cell": 1.0, "Si49": 0.66}, "gap_eV": {"r²SCAN+rVV10": 1.09, "HSE06-D3(BJ)": 1.44}, "band_edges_from_the_vacuum_eV": {"r²SCAN+rVV10": {"highest_filled": -6.46, "lowest_empty": -5.38}, "HSE06-D3(BJ)": {"highest_filled": -6.73, "lowest_empty": -5.29}}, "dipole_e_Å": -0.9}, {"state": "the arriving gas", "is": "a molecule of NOF", "lengths_Å": {"F80–N81": 1.54}, "stiff_vibrations_per_cm": [1976], "bonded_neighbours_Å": {"F80": "N81 1.54", "N81": "O82 1.13, F80 1.54"}, "hirshfeld_charges_e": {"F80": -0.21, "N81": 0.19}, "homo_lumo_gap_eV": {"r²SCAN+rVV10": 4.02, "HSE06-D3(BJ)": 5.59}}, {"state": "the path's start", "is": "no minimum, but the point from which DFT's free relaxation began, as the potential's search placed it", "energy_eV": -0.18, "lengths_Å": {"Si49–F80": 3.43, "F80–N81": 1.56}}, {"state": "the path's end", "is": "a minimum", "energy_eV": -3.92, "lengths_Å": {"Si49–F80": 1.59, "F80–N81": 2.72}, "bonded_neighbours_Å": {"Si49": "F80 1.59, N81 1.76, Si48 2.34, Si52 2.41", "F80": "Si49 1.59", "N81": "O82 1.31, Si49 1.76, Si41 1.79"}, "hirshfeld_charges_e": {"Si49": 0.3, "F80": -0.17, "N81": -0.13}, "moments_muB": {"cell": 1.0, "O82": 0.48, "N81": 0.36}, "gap_eV": {"r²SCAN+rVV10": 1.1, "HSE06-D3(BJ)": 1.85}, "dipole_e_Å": -1.1, "other_bonds_since_the_reactants": "Si41–N81 and Si49–N81 formed, and Si41–Si49 parted"}, {"state": "the surface after the step", "is": "a minimum", "lengths_Å": {"Si49–F80": 1.6}, "bonded_neighbours_Å": {"Si49": "F80 1.60, Si41 2.35, Si48 2.35, Si52 2.42", "F80": "Si49 1.60"}, "hirshfeld_charges_e": {"Si49": 0.19, "F80": -0.18}, "gap_eV": {"r²SCAN+rVV10": 1.43, "HSE06-D3(BJ)": 1.88}, "band_edges_from_the_vacuum_eV": {"r²SCAN+rVV10": {"highest_filled": -6.77, "lowest_empty": -5.34}, "HSE06-D3(BJ)": {"highest_filled": -7.14, "lowest_empty": -5.26}}, "dipole_e_Å": -1.02}, {"state": "the leaving gas", "is": "a molecule of NO", "stiff_vibrations_per_cm": [1980], "bonded_neighbours_Å": {"N81": "O82 1.15"}, "hirshfeld_charges_e": {"N81": 0.02}, "moments_muB": {"molecule": 1.0, "N81": 0.67, "O82": 0.33}, "homo_lumo_gap_eV": {"r²SCAN+rVV10": 0.99, "HSE06-D3(BJ)": 2.81}}]}, "structures": {"about": "Positions in Å of the reacting groups and the atoms that hold them, with the vacuum along +z. The minima and saddles are r²SCAN+rVV10's. The slab is periodic in its plane, so two bonded atoms may be printed a cell apart.", "the path's start": "Si41 4.14 6.74 13.72; Si48 1.41 4.02 13.73; Si49 3.24 4.92 14.88; Si52 4.94 3.22 14.93; F80 2.92 3.85 18.13; N81 1.75 4.78 18.58; O82 1.70 4.82 19.70", "the path's end": "Si41 4.23 6.95 13.65; Si48 1.37 3.90 13.72; Si49 3.02 4.50 15.27; Si52 4.98 3.13 14.97; F80 2.55 4.33 16.78; N81 3.20 6.21 14.92; O82 2.24 6.98 15.37"}, "notes_on_the_results": {"doubts": ["By the path's end, Si41–N81 and Si49–N81 formed, and Si41–Si49 parted too. The equation doesn't show that, and the energies include it."]}, "run_times": ["search for the step's paths with the learned potential PET-MAD and D3(BJ) (82 atoms): 1,655 s on 16 vCPUs (AMD EPYC).", "starts for a second search with the learned potential PET-MAD and D3(BJ) (82 atoms): 296 s on 8 vCPUs (AMD EPYC).", "searches for saddles and their ends with a learned potential, and not DFT (82 atoms): 114 s on one shared H100.", "search for the lowest product with the learned potential PET-MAD and D3(BJ) (82 atoms): 89 s on 16 vCPUs (Intel Xeon).", "first guesses at the step's saddles with the learned potential PET-MAD and D3(BJ) (82 atoms): 204 s on 16 vCPUs (Intel Xeon).", "relaxations with a learned potential, and not DFT (80 atoms): 4 s on one shared H100.", "checks of the proposed structures with the learned potential PET-MAD and D3(BJ) (82 atoms): 33 s on 8 vCPUs (AMD EPYC).", "single points of a molecule or a capped cluster in HSE06-D3(BJ), ωB97M-V, r²SCAN+rVV10, in a triple-zeta basis, in PySCF, 3 runs (2 to 24 atoms): 19 to 664 s each on 8 vCPUs (AMD EPYC).", "single points of a molecule or a capped cluster in HSE06-D3(BJ), ωB97M-V, r²SCAN+rVV10, in a triple-zeta basis, in PySCF, 2 runs (25 to 27 atoms): 205 to 788 s each on 16 vCPUs (Intel Xeon)."]}